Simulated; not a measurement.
{"series": "Ions by the loss of H from MoCp₃₋ₙHₙ, in the gas", "what_changes": "the number of Cp ligands that H replaces, n", "about": "These values are gathered from the members' own records, and the series may have further members that aren't given here. A pair of members is compared in the methods that have both. The methods disagree on it if two put it in opposite orders, each by more than any stated margin, and it's otherwise too close to tell if one is within that margin. Signs are counted likewise. A percentage is null where the mean size is within the margin. Agreement between methods doesn't show that they're right.", "quantities": [{"quantity": "the threshold at 0 K of dissociative attachment, with the electron on what is lost, in eV", "methods_and_checks": ["A threshold is the least energy that an electron has to bring for the parts at rest, with no barrier or resonance calculated, and a negative one means that the step gives out energy. Single points in PySCF, in a triple-zeta basis with diffuse functions (quadruple zeta for CCSD(T)), on ωB97X-D3(BJ) structures, with a shared spin–orbit shift and, unless the value is vertical, zero-point energy. A member may never have been made. Each ion has the lowest form that any start reached. Other isomers weren't searched for, and may lie lower. Thresholds of attachment aren't checked against measurements."], "members": [{"member": "e⁻ + MoCp2H → MoCp2 + H⁻", "ωB97M-V": 1.85, "PBE0-D3(BJ)": 1.99, "r²SCAN-D4": 1.99, "B2GP-PLYP-D3(BJ)": 2.21}, {"member": "e⁻ + MoCpH2 → MoCpH + H⁻", "note": "The quintet of MoCpH lies too close to its triplet to be sure of its spin.", "ωB97M-V": 2.05, "PBE0-D3(BJ)": 2.13, "r²SCAN-D4": 2.15, "B2GP-PLYP-D3(BJ)": 2.14, "CCSD(T)": 2.02}, {"member": "e⁻ + MoH3 → MoH2 + H⁻", "ωB97M-V": 1.69, "PBE0-D3(BJ)": 1.75, "r²SCAN-D4": 1.76, "B2GP-PLYP-D3(BJ)": 1.86, "CCSD(T)": 1.69}], "agreement": {"margin": 0.05, "all methods": {"on_each_member's_sign": {"agree": 3, "disagree": 0}, "on_each_pair's_order": {"agree": 2, "disagree": 1}}, "PBE0-D3(BJ) against ωB97M-V": {"on_each_member's_sign": {"agree": 3, "disagree": 0}, "on_each_pair's_order": {"agree": 3, "disagree": 0}, "mean_difference": 0.0933, "mean_absolute_difference_as_percent_of_the_mean_size": 5.0, "mean_absolute_difference_in_changes_between_members_as_percent_of_their_mean_size": 22.2}, "r²SCAN-D4 against ωB97M-V": {"on_each_member's_sign": {"agree": 3, "disagree": 0}, "on_each_pair's_order": {"agree": 3, "disagree": 0}, "mean_difference": 0.103, "mean_absolute_difference_as_percent_of_the_mean_size": 5.5, "mean_absolute_difference_in_changes_between_members_as_percent_of_their_mean_size": 19.4}, "B2GP-PLYP-D3(BJ) against ωB97M-V": {"on_each_member's_sign": {"agree": 3, "disagree": 0}, "on_each_pair's_order": {"agree": 2, "disagree": 1}, "mean_difference": 0.207, "mean_absolute_difference_as_percent_of_the_mean_size": 11.1, "mean_absolute_difference_in_changes_between_members_as_percent_of_their_mean_size": 75.0}, "CCSD(T) against ωB97M-V": {"on_each_member's_sign": {"agree": 2, "disagree": 0}, "on_each_pair's_order": {"agree": 1, "disagree": 0}, "mean_difference": -0.015, "mean_absolute_difference_as_percent_of_the_mean_size": 0.8, "mean_absolute_difference_in_changes_between_members_as_percent_of_their_mean_size": 8.3}}}, {"quantity": "the threshold at 0 K of dissociative ionisation, in eV", "methods_and_checks": ["A threshold is the least energy that an electron has to bring for the parts at rest, with no barrier or resonance calculated, and a negative one means that the step gives out energy. Single points in PySCF, in a triple-zeta basis with diffuse functions (quadruple zeta for CCSD(T)), on ωB97X-D3(BJ) structures, with a shared spin–orbit shift and, unless the value is vertical, zero-point energy. A member may never have been made. Each ion has the lowest form that any start reached. Other isomers weren't searched for, and may lie lower. The check that follows covers only the members that are marked as within it. On 16 measured thresholds of dissociative ionisation (of halomethanes, three hydrides and three carbonyls), ωB97M-V is off by a mean of 0.25 eV (2.1%), which passes the limit of 3% that was set beforehand, as do its trends."], "members": [{"member": "e⁻ + MoCp2H → MoCp2⁺ + H + 2 e⁻", "ωB97M-V": 8.48, "PBE0-D3(BJ)": 8.38, "r²SCAN-D4": 8.51, "B2GP-PLYP-D3(BJ)": 8.62}, {"member": "e⁻ + MoCpH2 → MoCpH⁺ + H + 2 e⁻", "ωB97M-V": 9.14, "PBE0-D3(BJ)": 8.98, "r²SCAN-D4": 9.08, "B2GP-PLYP-D3(BJ)": 8.99, "CCSD(T)": 9.15}, {"member": "e⁻ + MoH3 → MoH2⁺ (rearranged) + H + 2 e⁻", "note": "MoH2⁺ has 1 new H–H contact at a bonding distance (0.77 Å). So this value isn't comparable with an intact ion's.", "ωB97M-V": 9.45, "PBE0-D3(BJ)": 9.45, "r²SCAN-D4": 9.76, "B2GP-PLYP-D3(BJ)": 9.33, "CCSD(T)": 9.43}], "agreement": {"margin": 0.05, "all methods": {"on_each_member's_sign": {"agree": 3, "disagree": 0}, "on_each_pair's_order": {"agree": 3, "disagree": 0}}, "PBE0-D3(BJ) against ωB97M-V": {"on_each_member's_sign": {"agree": 3, "disagree": 0}, "on_each_pair's_order": {"agree": 3, "disagree": 0}, "mean_difference": -0.0867, "mean_absolute_difference_as_percent_of_the_mean_size": 1.0, "mean_absolute_difference_in_changes_between_members_as_percent_of_their_mean_size": 16.5}, "r²SCAN-D4 against ωB97M-V": {"on_each_member's_sign": {"agree": 3, "disagree": 0}, "on_each_pair's_order": {"agree": 3, "disagree": 0}, "mean_difference": 0.0933, "mean_absolute_difference_as_percent_of_the_mean_size": 1.5, "mean_absolute_difference_in_changes_between_members_as_percent_of_their_mean_size": 38.1}, "B2GP-PLYP-D3(BJ) against ωB97M-V": {"on_each_member's_sign": {"agree": 3, "disagree": 0}, "on_each_pair's_order": {"agree": 3, "disagree": 0}, "mean_difference": -0.0433, "mean_absolute_difference_as_percent_of_the_mean_size": 1.5, "mean_absolute_difference_in_changes_between_members_as_percent_of_their_mean_size": 29.9}, "CCSD(T) against ωB97M-V": {"on_each_member's_sign": {"agree": 2, "disagree": 0}, "on_each_pair's_order": {"agree": 1, "disagree": 0}, "mean_difference": -0.005, "mean_absolute_difference_as_percent_of_the_mean_size": 0.2, "mean_absolute_difference_in_changes_between_members_as_percent_of_their_mean_size": 9.7}}}, {"quantity": "the threshold at 0 K of dissociative attachment, with the electron on what remains, in eV", "methods_and_checks": ["A threshold is the least energy that an electron has to bring for the parts at rest, with no barrier or resonance calculated, and a negative one means that the step gives out energy. Single points in PySCF, in a triple-zeta basis with diffuse functions (quadruple zeta for CCSD(T)), on ωB97X-D3(BJ) structures, with a shared spin–orbit shift and, unless the value is vertical, zero-point energy. A member may never have been made. Each ion has the lowest form that any start reached. Other isomers weren't searched for, and may lie lower. Thresholds of attachment aren't checked against measurements."], "members": [{"member": "e⁻ + MoCp2H → MoCp2⁻ + H", "ωB97M-V": 2.16, "PBE0-D3(BJ)": 2.09, "r²SCAN-D4": 2.16, "B2GP-PLYP-D3(BJ)": 1.96}, {"member": "e⁻ + MoCpH2 → MoCpH⁻ + H", "ωB97M-V": 1.97, "PBE0-D3(BJ)": 1.84, "r²SCAN-D4": 1.82, "B2GP-PLYP-D3(BJ)": 1.92, "CCSD(T)": 1.85}, {"member": "e⁻ + MoH3 → MoH2⁻ + H", "ωB97M-V": 1.44, "PBE0-D3(BJ)": 1.34, "r²SCAN-D4": 1.47, "B2GP-PLYP-D3(BJ)": 1.44, "CCSD(T)": 1.34}], "agreement": {"margin": 0.05, "all methods": {"on_each_member's_sign": {"agree": 3, "disagree": 0}, "on_each_pair's_order": {"agree": 2, "disagree": 0, "too_close_to_tell": 1}}, "PBE0-D3(BJ) against ωB97M-V": {"on_each_member's_sign": {"agree": 3, "disagree": 0}, "on_each_pair's_order": {"agree": 3, "disagree": 0}, "mean_difference": -0.1, "mean_absolute_difference_as_percent_of_the_mean_size": 5.4, "mean_absolute_difference_in_changes_between_members_as_percent_of_their_mean_size": 8.3}, "r²SCAN-D4 against ωB97M-V": {"on_each_member's_sign": {"agree": 3, "disagree": 0}, "on_each_pair's_order": {"agree": 3, "disagree": 0}, "mean_difference": -0.04, "mean_absolute_difference_as_percent_of_the_mean_size": 3.2, "mean_absolute_difference_in_changes_between_members_as_percent_of_their_mean_size": 25.0}, "B2GP-PLYP-D3(BJ) against ωB97M-V": {"on_each_member's_sign": {"agree": 3, "disagree": 0}, "on_each_pair's_order": {"agree": 2, "disagree": 0, "too_close_to_tell": 1}, "mean_difference": -0.0833, "mean_absolute_difference_as_percent_of_the_mean_size": 4.5, "mean_absolute_difference_in_changes_between_members_as_percent_of_their_mean_size": 27.8}, "CCSD(T) against ωB97M-V": {"on_each_member's_sign": {"agree": 2, "disagree": 0}, "on_each_pair's_order": {"agree": 1, "disagree": 0}, "mean_difference": -0.11, "mean_absolute_difference_as_percent_of_the_mean_size": 6.5, "mean_absolute_difference_in_changes_between_members_as_percent_of_their_mean_size": 3.8}}}]}